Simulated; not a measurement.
{"formula": "Ag2Ga10Sn", "space_group": "Fmmm", "property": "optical response and colour of a metal", "method": {"name": "r²SCAN", "program": "dft", "known_error": "In our tests on 21 metals, its reflectance near 633 nm missed the measured one by 4 percentage points in the median, but by 19 to 28 in copper, TiN and AuAl₂, and in an earlier test by 38 in VN."}, "notes": ["The spectrum is that of independent particles, without local fields or spin–orbit coupling. The free electrons' damping isn't calculated, but taken as 0.1 eV. The transitions between bands are smeared by 0.1 eV, and their lifetimes, which would smooth peaks and dips, are left out.", "A reflectance is a flat surface's at normal incidence, and the colour is that of its mirror reflection in daylight. They and ε are means over polarisations. The film is free-standing and has that mean ε, and the sunlight is AM1.5G. The sphere is far smaller than the wavelength, and a value for a range is a mean over photon energy.", "The lowest plasmon is taken as the first energy at which ε₁ rises through zero with an ε₂ under 2, or under 5 if that zero is sharp. The strongest peak of energy loss can lie far higher. Over 8 eV ε₁ often grazes zero, so the plasmon can be many eV wide, and another zero could have counted. Its energy hasn't been tested against measurement.", "The remaining notes are on the crystal's structure and ground state.", "r²SCAN puts grey tin, the reference for Sn, about 0.1 eV per atom too far below white tin, the metal (against the real difference in Mehl et al., arXiv:2010.07168). So a metal's formation energy can be about 0.1 eV too high for each Sn atom, as our fit to measured intermetallics also finds, with a wide scatter. That changes its energy above the hull only where elemental Sn is a competing phase."], "caution": "The crystal's structure or ground state is in some doubt; see the notes after the results.", "values": {"unscreened_plasma_energy_of_free_electrons_eV": 6.84, "least_unscreened_plasma_energy_over_polarisations_eV": 5.88, "polarisation_of_plasmon_and_onset": "along a", "lowest_plasmon_eV": 13.21, "interband_onset_eV": null, "reflectance_percent": {"450 nm": 86, "550 nm": 87, "633 nm": 86, "650 nm": 86}, "permittivity_at_633_nm": {"ε1": -42, "ε2": 25}, "interband_ε2": {"0.5 eV": 226, "0.75 eV": 147, "1 eV": 112, "1.25 eV": 74, "1.5 eV": 45, "2 eV": 24, "3 eV": 7.7, "5 eV": 2.2}, "plasmonic_quality_−ε1/ε2_at_633_nm": 1.7, "colour_CIELAB": {"L*": 95, "a*": 0, "b*": 0, "C*": 0}, "sunlight_absorbed_by_an_opaque_piece_percent": 13, "daylight_through_a_10_nm_film_percent": 11, "width_of_hyperbolic_range_eV": 0.0, "absorption_of_a_small_sphere_in_water_um2_per_um3": {"400 to 700 nm": 4.3, "700 to 1350 nm": 1.1}, "mean_interband_ε2_from_800_to_2500_nm": 113}, "structure": {"cell": {"a": 5.349, "b": 11.727, "c": 15.888}, "sites": [["Ag", "8e", 0.25, 0.25, 0], ["Ga", "8d", 0.25, 0, 0.25], ["Ga", "16m", 0, 0.1082, 0.3933], ["Ga", "16m", 0, 0.1806, 0.1747], ["Sn", "4a", 0, 0, 0]], "relaxed_in": "r²SCAN", "starting_structure": "a calculated one from the Alexandria database"}, "ground_state": {"method": "r²SCAN", "program": "dft", "energy_above_hull_meV_per_atom": 172, "magnetic_order": "none"}, "notes_on_the_results": {"notes": ["The free electrons' plasma energy is 6.84 eV (7.9 along a, 6.6 along b and 5.9 along c). The plasmon is given for light polarised along a, where the crystal conducts best. With the transitions between bands, the lowest plasmon lies at 13.21 eV, where that polarisation's ε₁ rises through zero and ε₂, with the free electrons' part, is 0.31.", "For light polarised along a, the ε₂ of the transitions between bands is already over 1 at 0.3 eV, the lowest energy that is looked at, so no onset is given. A clear window, in which it stays under 1 just above the plasmon, is looked for only where the plasmon lies under 5 eV.", "At 633 nm, depending on the polarisation, it reflects 89% along a, 88% along b and 81% along c, a contrast of 8 points.", "The absorption of a small sphere of it in water has no strong, clear peak between 0.5 and 5 eV, but rises to 76 μm² per μm³ by 5 eV. The sphere's plasmon needs ε₁ near −3.5 and a small ε₂.", "The remaining notes are on the crystal's structure and ground state.", "The crystal's relaxation moved far from the starting structure."]}, "run_times": {"this_property": ["r²SCAN single point with independent-particle optics (13 atoms, 256 k-points, 128-point k-mesh for the optics, 167 bands, k·p interpolation between the k-points): 2.7 min on 4 vCPUs (Intel Xeon)."]}}